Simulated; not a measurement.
{"formula": "Na2LiP3O9·4H2O", "space_group": "P-1", "property": "relaxed structure and formation energy", "method": {"name": "r²SCAN", "program": "dft", "known_error": "On oxides and halides in our tests, it missed measured formation enthalpies by 0.07 eV per atom and volumes by 1% on average. Its competing phases and elements may have used any of our builds. Put on one zero, their energies agreed within 0.13 meV per atom in nine of ten, but about one magnetic run in fifty ended in another state."}, "notes": ["The hull is built from a list of measured and predicted phases of these elements, in the same method. Most of those were relaxed by a learned potential and then loosely by DFT, which in a few left the potential's cell as it was.", "The formation energy leaves out zero-point energy, which matters with so much hydrogen.", "A label such as Na1 counts that element's sites, in the structure's order.", "Our list of phases has no other structure of this formula, so none was compared.", "The gap in r²SCAN is typically 20 to 30% too narrow, by our tests."], "structure": {"cell": {"a": 6.88, "b": 9.333, "c": 9.785, "alpha": 94.95, "beta": 104.34, "gamma": 108.15}, "sites": [["Na", "2i", 0.0643, 0.4494, 0.3457], ["Na", "2i", 0.3124, 0.839, 0.5331], ["Li", "2i", 0.1268, 0.2409, 0.1145], ["H", "2i", 0.0317, 0.9505, 0.1366], ["H", "2i", 0.0728, 0.7194, 0.2078], ["H", "2i", 0.1799, 0.0583, 0.2795], ["H", "2i", 0.2383, 0.811, 0.8393], ["H", "2i", 0.241, 0.7123, 0.9554], ["H", "2i", 0.2937, 0.7063, 0.2322], ["H", "2i", 0.4112, 0.0623, 0.1804], ["H", "2i", 0.4663, 0.0489, 0.8235], ["P", "2i", 0.2255, 0.203, 0.5304], ["P", "2i", 0.3138, 0.2757, 0.8379], ["P", "2i", 0.4248, 0.5182, 0.6782], ["O", "2i", 0.0299, 0.2221, 0.442], ["O", "2i", 0.1426, 0.0508, 0.1752], ["O", "2i", 0.1417, 0.7329, 0.8764], ["O", "2i", 0.1605, 0.2387, 0.9251], ["O", "2i", 0.1818, 0.6983, 0.2789], ["O", "2i", 0.1887, 0.1682, 0.6834], ["O", "2i", 0.2654, 0.5812, 0.5987], ["O", "2i", 0.3139, 0.0917, 0.4733], ["O", "2i", 0.3351, 0.4443, 0.8047], ["O", "2i", 0.3463, 0.3864, 0.2631], ["O", "2i", 0.4195, 0.3662, 0.5826], ["O", "2i", 0.4449, 0.9426, 0.7886], ["O", "2i", 0.4724, 0.7405, 0.1124]], "relaxed_in": "r²SCAN", "before_relaxation": {"source": "a measured one from the Crystallography Open Database", "space_group": "P-1", "cell": {"a": 6.905, "b": 9.346, "c": 9.876, "alpha": 95, "beta": 104.36, "gamma": 107.75}, "sites": [["Na", "2i", 0.0688, 0.4475, 0.3495], ["Na", "2i", 0.3104, 0.8402, 0.5351], ["Li", "2i", 0.1352, 0.2468, 0.1112], ["H", "2i", 0.03, 0.972, 0.145], ["H", "2i", 0.094, 0.71, 0.222], ["H", "2i", 0.144, 0.059, 0.261], ["H", "2i", 0.212, 0.801, 0.847], ["H", "2i", 0.222, 0.705, 0.949], ["H", "2i", 0.275, 0.707, 0.245], ["H", "2i", 0.437, 0.07, 0.182], ["H", "2i", 0.48, 0.036, 0.822], ["P", "2i", 0.2339, 0.2041, 0.5362], ["P", "2i", 0.3227, 0.28, 0.8397], ["P", "2i", 0.4233, 0.5191, 0.6794], ["O", "2i", 0.0374, 0.2177, 0.4461], ["O", "2i", 0.1286, 0.0527, 0.1741], ["O", "2i", 0.1334, 0.7256, 0.8786], ["O", "2i", 0.1731, 0.2424, 0.9269], ["O", "2i", 0.1776, 0.6943, 0.282], ["O", "2i", 0.1969, 0.1733, 0.6873], ["O", "2i", 0.2632, 0.5808, 0.6014], ["O", "2i", 0.3265, 0.0955, 0.4836], ["O", "2i", 0.3384, 0.446, 0.805], ["O", "2i", 0.3508, 0.3845, 0.2645], ["O", "2i", 0.4193, 0.3692, 0.5842], ["O", "2i", 0.446, 0.9376, 0.7923], ["O", "2i", 0.4648, 0.7345, 0.1136]]}}, "values": {"formation_energy_eV_per_atom": -1.809, "energy_above_hull_meV_per_atom": 26, "cohesive_energy_eV_per_atom": 4.38, "band_gap_eV": 5.94, "gap_is_direct": false, "least_direct_gap_eV": 5.97, "density_g_per_cm3": 2.11, "volume_Å3_per_atom": 10.54, "magnetic_order": "none", "dimensions_of_bonding": 3, "is_polar": false, "nearest_neighbours_Å": {"H–O": 0.97, "P–O": 1.48, "Li–O": 1.88, "Na–O": 2.32}, "neighbours": {"Na1 and Na2": "6 O at 2.32 to 2.51 Å [NaO₆ octahedron, angles 78 to 107°]", "Li": "4 O at 1.88 to 1.96 Å [LiO₄ tetrahedron, angles 101 to 117°]", "H1, H2, H3, H4, H5, H6, H7 and H8": "1 O at 0.97 to 0.98 Å, facing 1 O at 1.77 to 1.97 Å (O–H···O 162 to 176°)", "P1, P2 and P3": "4 O at 1.48 to 1.63 Å", "O1 and O8": "1 P at 1.48 to 1.49 Å and 2 Na at 2.32 to 2.48 Å", "O2": "2 H at 0.98 Å (105° apart) and 1 Li at 1.94 Å", "O3": "2 H at 0.97 and 0.98 Å (102° apart), 1 Li at 1.96 Å and 1 Na at 2.44 Å", "O4": "1 P at 1.49 Å and 1 Li at 1.92 Å", "O5": "2 H at 0.97 Å (103° apart) and 2 Na at 2.41 and 2.51 Å (Na–O–Na 94°)", "O6, O9 and O11": "2 P at 1.60 to 1.63 Å (126 to 127° apart)", "O7": "1 P at 1.49 Å and 3 Na (1 at 2.40, 1 at 2.49 and 1 at 2.50 Å)", "O10": "1 P at 1.48 Å, 1 Li at 1.88 Å and 1 Na at 2.48 Å", "O12": "2 H at 0.97 and 0.98 Å (103° apart) and 1 Na at 2.43 Å", "O13": "1 P at 1.49 Å"}, "shortest_distances_of_other_pairs_Å": {"Na–Li": 3.05, "Na–Na": 3.48}, "lowest_mixture_of_other_formulas": [{"formula": "NaH2PO4", "space_group": "P2_1/c", "share_of_atoms": 0.444, "formation_energy_eV_per_atom": -1.922, "structure_is_from": "the Materials Project"}, {"formula": "LiH2PO4", "space_group": "Pna2_1", "share_of_atoms": 0.296, "formation_energy_eV_per_atom": -1.957, "structure_is_from": "the Materials Project"}, {"formula": "NaH2PO4·2H2O", "space_group": "P2_12_12_1", "share_of_atoms": 0.259, "formation_energy_eV_per_atom": -1.546, "structure_is_from": "the Materials Project"}], "energy_above_that_mixture_meV_per_atom": 26}, "measured": ["Measured at an unlisted temperature: a = 6.905 Å, b = 9.346 Å, c = 9.876 Å, α = 95.00°, β = 104.36° and γ = 107.75° (European Journal of Solid State Inorganic Chemistry 30, 1075, 1993; COD 1007222). The relaxed volume is 1.6% smaller. In the measured cell, the relaxed fractional coordinates put every atom but H within 0.12 Å of its measured place, and every H within 0.28 Å. A measured place of H is often rough, above all where it was found with X-rays, which hardly see H and put it too near the atom that it is bonded to.", "Measured: volume 10.72 Å³/atom (diffraction)."], "notes_on_the_results": {"notes": ["DFT reaches this structure both by itself and after a learned potential has taken the relaxation's first steps. No distortion of lower symmetry was looked for, except any that an order of spins or orbitals brings, so the crystal may be unstable against one.", "Through its 6 O, Na1 shares edges with 3 Na and 1 Li, and corners with 4 P. Through its 6 O, Na2 shares edges with 3 Na, and corners with 4 P. Through its 4 O, Li shares an edge with 1 Na, and corners with 2 P. Through its 4 O, P1 shares corners with 4 Na and 2 P (P–O–P 127°). Through its 4 O, P2 shares corners with 1 Li and 2 P (P–O–P 126 to 127°). Through its 4 O, P3 shares corners with 4 Na, 1 Li and 2 P (P–O–P 126 to 127°).", "The formation energy is relative to bcc Na, bcc Li, H₂ molecules, black P (measured enthalpies usually start from red P or else from white P, which lies higher) and O₂ molecules.", "The relaxed crystal is itself among the listed phases, one from the Materials Project, and the Materials Project or the COD lists a sample in its space group.", "No moments survive from a start with parallel spins.", "The band gap is indirect, from the zone-boundary point k = (0.5, 0, −0.5) to Γ. The least direct gap lies at Γ. Here k is in the reciprocal axes of the conventional cell."]}, "run_times": {"relaxation_and_ground_state": ["The learned potential PET-MAD, first guess at the structure, which DFT may not use (54 atoms): 18 s on 4 vCPUs (Intel Xeon).", "r²SCAN single point, 3 runs (54 atoms): from 12 s (18 k-points, spin-polarised) to 25 s (72 k-points) on 16 vCPUs (AMD EPYC), summing to 52 s.", "r²SCAN relaxation, 2 runs (54 atoms): 20 s (12 k-points, 10 steps) and 25 s (18 k-points, 7 steps) on 16 vCPUs (AMD EPYC).", "r²SCAN single point with band energies, 2 runs (54 atoms, 18 k-points): 20 s (bands at 29 k-points) and 29 s (bands at 76 k-points) on 16 vCPUs (AMD EPYC).", "Together these used 40 vCPU-minutes."]}}